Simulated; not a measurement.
{"formula": "NH4AgMoS4", "space_group": "I-4", "property": "large polarons", "method": {"name": "r²SCAN+rVV10, by Fröhlich's model and Feynman's solution of it, from the band masses, the Born charges and the vibrations at Γ, with the response to a field in r²SCAN", "program": "dft", "known_error": "In our tests on six simple semiconductors and halides, the electrons' coupling lay within 20% of the value that follows from measurements in five (listed by Devreese, arXiv:cond-mat/0004497) and was half of it in CuCl (whose measured phonon we took from memory), and holes, edges of d or f bands and compounds of Pb, Bi or Po weren't tested."}, "notes": ["Masses are in electron masses, at the polar phonons' energy from each band edge, and α is the Fröhlich coupling. The model leaves out short-range forces, which can trap a carrier whatever its α.", "Here k is in the reciprocal vectors of the cell that is given.", "The remaining notes are on the crystal's structure and ground state.", "r²SCAN+rVV10 puts Cu's and Ag's filled d levels too high, so such a compound's gap is typically 0.6 to 1.1 eV too narrow, and can close."], "caution": "Some of these results are doubtful; see the notes after them.", "structure": {"cell": {"a": 7.889, "c": 5.778}, "sites": [["Ag", "2a", 0, 0, 0], ["Mo", "2b", 0, 0, 0.5], ["N", "2c", 0, 0.5, 0.25], ["H", "8g", 0.0444, 0.4022, 0.3506], ["S", "8g", 0.121, 0.7976, 0.7069]], "relaxed_in": "r²SCAN+rVV10", "starting_structure": "a calculated one from the Materials Project"}, "values": {"electron_frohlich_coupling": null, "electron_polaron_binding_meV": null, "electron_polaron_mass_m_e": null, "hole_frohlich_coupling": null, "hole_polaron_binding_meV": null, "hole_polaron_mass_m_e": null, "mean_longitudinal_polar_phonon_meV": null}, "ground_state": {"method": "r²SCAN+rVV10", "program": "dft", "energy_above_hull_meV_per_atom": 56, "magnetic_order": "none"}, "notes_on_the_results": {"notes": ["A vibration at Γ is imaginary, at 165i cm⁻¹, so the crystal would distort. That vibration's kinetic energy is 96% H.", "ε∞ is 5.60. What follows is for the undistorted crystal, and leaves out any vibration that stays imaginary with the long wave's own field. By the others, 1/ε∞ − 1/ε₀, as a mean over directions, is 0.0744. The longitudinal polar modes that screen most lie between 7 and 59 meV. One mean stands for them only roughly. Of all this, only ε∞ counts as a value.", "Electrons, at the zone-boundary point k = (1, 0, 0): the conductivity mass is 2.2, and α uses ⟨√m⟩² = 2.2. Summed over the polar modes, α is 3.45, and with a mean phonon of 18 meV the length √(ħ/2mω) is 9.7 Å. The polaron is bound by 65.3 meV, and its mass is 4.6. None of these numbers for the electrons counts as a value, since the crystal would distort.", "Holes, at a point near k = (0.47, 0.15, 0.51): the conductivity mass is 0.63, and α uses ⟨√m⟩² = 2.4. Summed over the polar modes, α is 3.18, and with a mean phonon of 21 meV the length √(ħ/2mω) is 8.7 Å. The polaron is bound by 68.8 meV, and its mass is 0.98. With the band's anisotropy, the coupling is taken to add to the polaron's mass as α = 2.26 would in a round band. By direction and band, the masses run from about 0.69 to 49 or more, so one mass stands for them only roughly. None of these numbers for the holes counts as a value, since the crystal would distort, and since in some directions their band turns back short of the energy at which its mass is fitted, which can make the conductivity mass several times too light.", "With so narrow a calculated gap, ε∞ and a light band's mass can be far off, and the polarons' values with them."]}, "run_times": {"this_property": ["r²SCAN+rVV10 finite-difference Γ-point phonons with their ground state (11 atoms, 96 k-points): 89 s on 16 vCPUs (Intel Xeon).", "r²SCAN DFPT permittivity and Born charges with their ground state (11 atoms, 96 k-points, further k-points of its own for the field's response): 10 s on 16 vCPUs (AMD EPYC).", "r²SCAN+rVV10 single point with band energies, 2 runs (11 atoms, 45 k-points): 6 s (bands at 1 k-point) and 13 s (bands at 49 k-points) on 4 vCPUs (Intel Xeon).", "r²SCAN+rVV10 single point with band energies (11 atoms, 45 k-points, bands at 393 k-points): 10 s on 16 vCPUs (Intel Xeon).", "Together these used 30 vCPU-minutes."]}}